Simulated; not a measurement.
{"formula": "Rb2Co2RhS4", "space_group": "Fmmm", "property": "refractive index and optical absorption", "method": {"name": "r²SCAN by independent particles, moved to HSE06's gap, without excitons, local fields, phonons or spin–orbit coupling", "program": "dft", "known_error": "We have no test on magnets, and in our tests on 54 other crystals with direct gaps over 1.2 eV, it missed the refractive index measured below the gap by 3% on average."}, "notes": ["HSE06 can open a false gap in a magnetic chalcogenide, pnictide or intermetallic compound of V, Cr, Fe, Co or Ni that is really a metal, or make a real gap far too wide: in one of our tests three times the measured one.", "The onsets share the error of HSE06's gap. In our tests on 44 magnetic insulators of 3d metals, HSE06 missed the measured gap, mostly an edge of absorption, by 0.7 eV on average, and was usually too wide.", "Coordinates of k are in the reciprocal axes of the conventional cell.", "The remaining notes are on the crystal's structure and ground state.", "r²SCAN's large moments can open a gap in a chalcogenide or pnictide of Fe, Co or Ni that is really a metal, as FeSe is, though a real gap may also be over twice as wide.", "r²SCAN can choose the wrong magnetic order, or give one to a crystal that really has none."], "caution": "Some of these results are doubtful; see the notes after them.", "structure": {"cell": {"a": 5.756, "b": 10.114, "c": 14.04}, "sites": [["Rb", "8i", 0, 0, 0.3385], ["Co", "8e", 0.25, 0.25, 0], ["Rh", "4a", 0, 0, 0], ["S", "16m", 0, 0.1748, 0.1067]], "relaxed_in": "r²SCAN", "starting_structure": "a calculated one from the Open Quantum Materials Database"}, "values": {"refractive_index_at_long_wavelengths": 2.7, "electronic_permittivity": 7.28, "refractive_index_at_589_nm": 2.45, "refractive_index_at_589_nm_by_polarisation": {"along a": 3.07, "along b": 2.0, "along c": 2.78}, "birefringence_at_long_wavelengths": 0.633, "birefringence_at_589_nm": 1.07, "abbe_number": null, "onset_of_direct_absorption_at_1_per_μm_eV": 1.63, "onset_above_band_gap_eV": 0.07, "onset_of_direct_absorption_at_10_per_μm_eV": 1.7, "direct_absorption_at_589_nm_per_μm": 27, "efficiency_of_an_ideal_solar_cell_0.5_μm_thick_by_direct_absorption_percent": 28.6}, "ground_state": {"method": "r²SCAN", "program": "dft", "energy_above_hull_meV_per_atom": 8, "magnetic_order": "ferromagnetic", "kind_of_order_is_decided_in_this_method": false}, "notes_on_the_results": {"notes": ["Every transition is moved up by 0.87 eV, which makes the least direct gap 1.63 eV, as in HSE06. The band gap in HSE06 is 1.57 eV, and without a phonon or the flip of a spin nothing is absorbed between the two.", "The transition across r²SCAN's least direct gap, at the zone-boundary point k = (0, 1, 1), is weak: its Kane energy 2|p|²/m is 0.89 eV, as a mean over polarisations (0.00 along a, 2.7 along b and 0.00 along c). That is summed over the 2 transitions within about 0.03 eV of the lowest. The first transition at that point whose mean Kane energy is 1 eV or more lies 1.76 eV higher. But absorption is strong just above that gap, so the transition across the least direct gap doesn't describe the edge.", "Some polarisation reaches 1 per μm at 1.63 eV, and at 2.16 eV all of them do, a spread of 0.53 eV. By axis, it is first reached at 1.84 eV along a, 1.63 eV along b and 2.16 eV along c.", "Up to 9 eV, the mean ε₂, smoothed by 0.1 eV, has peaks of 6.3 at 2.0 eV, 9.5 at 3.3 eV, 5.4 at 5.6 eV and 4.1 at 8.3 eV.", "Light of 589 nm lies above the direct gap, so the index there is the real part of a complex one, which we haven't tested and which can change fast with the wavelength. The mean index doesn't rise from 656 nm to 486, where it is 3.27 and 2.69, so it has no Abbe number.", "Sunlight (AM1.5G) offers 26.6 mA/cm² above the band gap of 1.57 eV, of which a film 500 nm thick on a mirror, with no reflection at its front, absorbs 24.5 by direct transitions. With only the radiative loss of a perfect absorber with that gap, a film's efficiency would be 28.6%. That is as uncertain as the absorption near the edge.", "The shift exceeds the gap that it corrects, so the strength of the absorption near the edge is uncertain. Where that absorption is strong, the index is uncertain too, even at long wavelengths. In a magnet one shift for all transitions is crude, and those within an ion's own shell, which colour many such crystals, are missing.", "The remaining notes are on the crystal's structure and ground state.", "The magnetic order is undecided, since the lowest states are too close to rank with confidence."]}, "run_times": {"this_property": ["HSE06 single point with band energies (9 atoms, 45 k-points, bands at 5 k-points, spin-polarised): 25 s on 16 vCPUs (AMD EPYC).", "r²SCAN single point with independent-particle optics (9 atoms, 240 k-points, 120-point k-mesh for the optics, 102 bands, k·p interpolation between the k-points, spin-polarised): 69 s on 4 vCPUs (AMD EPYC).", "r²SCAN single point with independent-particle optics (9 atoms, 240 k-points, 1 k-point for the optics, 29 empty bands, spin-polarised): 2.5 min on 4 vCPUs (Intel Xeon).", "Together these used 21 vCPU-minutes."]}}